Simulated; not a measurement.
{"formula": "Ni5PtZn2", "space_group": "Cmmm", "property": "magnetocrystalline anisotropy and orbital moments", "method": {"name": "r²SCAN with spin–orbit coupling, in the projected form, by second variation, summed by tetrahedra, without the spins' canting", "program": "dft", "known_error": "On 20 ferromagnetic metals in our tests, given their measured structures and orders, it had the measured easy direction for 16 and the anisotropy constant within a factor of two for 10, but another order can reverse its sign. r²SCAN has no unique form for spins that can tilt. On 60 random magnets with small cells, in the DFT code but with smearing, older PAW data and coarser k-meshes, the spin–orbit part in its multicollinear form, which we trust less, differed from the projected form's by a median of 21%, and had the other sign for 6."}, "notes": ["The anisotropy is for 0 K, and includes the dipolar energy. We haven't tested the orbital moments against measurements.", "An element's sites are numbered as they come in the structure.", "The remaining notes are on the crystal's structure and ground state.", "r²SCAN can give a metal moments that are too large, or that the real one lacks, and can choose the wrong order."], "caution": "Some of these results are doubtful; see the notes after them.", "values": {"anisotropy_constant_MJ_per_m3": 0.073, "anisotropy_energy_meV_per_magnetic_atom": 0.0086, "easy_axis": "a", "hard_axis": "b", "direction_is_clear_of_the_k_point_error": false, "spin_magnetisation_T": 0.35, "orbital_moments_μB": {"spins along a": {"Ni1": 0.021, "Ni2": 0.047, "Ni3": 0.019, "Pt": 0.057}, "spins along c": {"Ni1": 0.031, "Ni2": 0.019, "Ni3": 0.048, "Pt": 0.046}}}, "structure": {"cell": {"a": 7.201, "b": 7.318, "c": 3.565}, "sites": [["Ni", "2a", 0, 0, 0], ["Ni", "4e", 0.25, 0.25, 0], ["Ni", "4j", 0, 0.242, 0.5], ["Pt", "2b", 0.5, 0, 0], ["Zn", "4h", 0.2419, 0, 0.5]], "relaxed_in": "r²SCAN", "starting_structure": "a calculated one from the Alexandria database"}, "ground_state": {"method": "r²SCAN", "program": "dft", "energy_above_hull_meV_per_atom": 55, "magnetic_order": "ferromagnetic"}, "notes_on_the_results": {"notes": ["Spin–orbit coupling is added to the collinear state by second variation. In r²SCAN the spin moments within atomic spheres are Ni1 0.57, Ni2 0.61, Ni3 0.62, Pt 0.15 μB.", "The easiest direction comes out as a. Spins along c cost 0.0086 meV per magnetic atom more, and along b, the hardest, 0.0677. The barrier between the first two is K = 0.073 MJ/m³, to within about 0.093 from the k-points and how they are summed. K is too near its error, so which direction is easier isn't settled.", "In meV per magnetic atom, the energy along c less that along a is made of +0.0007 from spin–orbit coupling in second variation with smearing, +0.0081 from removing the smearing and −0.0002 from the dipolar fields between the atoms (without a sample's shape). Half the change in each element's spin–orbit energy is Ni −0.0128, Pt +0.0020, Zn +0.0010. That splits what two elements cause together equally between them, and would add up to the first part if second order were exact. Here the shares add up to −0.0098, which is far from it, so they are at best a rough guide to which element causes the anisotropy.", "Orbital moments are means over a site's atoms, projected on orthogonalised (Löwdin) atomic orbitals, in second variation, and positive where parallel to the atom's spin.", "The anisotropy field 2|K|/M would be 0.52 T and the hardness 0.86, but no field, magnetic hardness or energy product is given as a value, since K's sign isn't settled.", "The elements' parts add up to far more than the first part, as second order isn't enough, so second variation may be far off a self-consistent result.", "The dipolar part is summed over the spin density of the run without spin–orbit coupling. It leaves out each atom's field on itself, taking an atom to be all the points that lie nearest to it.", "In its projected form, r²SCAN sees the spin density only along the direction that is being tested, so a tilt of the spins away from that direction has no exchange field. Symmetry lets the spins cant when they lie along some of these directions. The projected form leaves out the energy of that canting, which can exceed the whole anisotropy, and reverse its sign.", "The finest k-mesh has 11,664 points. The directions' energies are summed on it by tetrahedra, which have no smearing but converge more slowly with the k-mesh. The density, the spin and orbital moments and the elements' shares have a Gaussian smearing of 0.1 eV. The PAW data and the cutoff, of 627 eV, are the defaults of the DFT code."]}, "run_times": {"this_property": ["r²SCAN single point (8 atoms, 432 k-points, spin-polarised): 58 s on 4 vCPUs (Intel Xeon).", "NumPy and SciPy, dipolar sum over the spin density: 8 s on 4 vCPUs (Intel Xeon).", "r²SCAN single point with force-theorem magnetic anisotropy, continued from the converged state, 2 runs (8 atoms, 432 k-points, spin-polarised): 8.0 min (3,456-point k-mesh for the non-self-consistent bands) and 17 min (11,664-point k-mesh for the non-self-consistent bands) on 4 vCPUs (Intel Xeon).", "Together these used 1.7 vCPU-hours."]}}